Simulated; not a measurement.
{"formula": "Nb6SI9", "space_group": "P-1", "property": "relaxed structure and formation energy", "method": {"name": "r²SCAN+rVV10", "program": "our DFT code", "known_error": "On crystals of molecules or chains in our tests, it missed measured formation enthalpies by 0.07 eV per atom and volumes by 3% on average. Its competing phases and elements may have used any of our builds. Put on one zero, their energies agreed within 0.13 meV per atom in nine of ten, but about one magnetic run in fifty ended in another state."}, "notes": ["A learned potential took the relaxation's first steps, and DFT finished it. No distortion of lower symmetry was looked for, except any that an order of spins or orbitals brings, so the crystal may be unstable against one.", "The values with spin–orbit coupling rest on a further run, with no atom moved and the spins started along c. All the others leave it out. In our tests on six compounds, our DFT code and VASP differed by 0.01 eV per atom on average in the coupling's effect on the formation energy.", "The hull is built from a list of measured and predicted phases of these elements, in the same method. Most of those were relaxed by a learned potential and then loosely by DFT, which in a few left the potential's cell as it was.", "In our tests the cohesive energies of 22 transition metals missed by 0.4 eV per atom on average, and a compound carries its elements' errors in proportion.", "A label such as Nb1 counts that element's sites, in the structure's order.", "The formation energy is relative to bcc Nb, orthorhombic S₈ and solid I₂.", "Our list of phases has no other structure of this formula, so none was compared.", "Without a U, the gap in r²SCAN+rVV10 of a compound with moments on an open d shell can be several times too narrow.", "r²SCAN+rVV10 can choose the wrong magnetic order, or give one to a crystal that really has none."], "structure": {"cell": {"a": 10.022, "b": 10.517, "c": 11.688, "alpha": 105.46, "beta": 104.46, "gamma": 112.39}, "sites": [["Nb", "2i", 0.0207, 0.3508, 0.4092], ["Nb", "2i", 0.1036, 0.4738, 0.6757], ["Nb", "2i", 0.2365, 0.6563, 0.527], ["Nb", "2i", 0.3163, 0.9856, 0.9271], ["Nb", "2i", 0.3902, 0.759, 0.9616], ["Nb", "2i", 0.4759, 0.0561, 0.1865], ["S", "2i", 0.2585, 0.745, 0.7495], ["I", "2i", -0.0024, 0.921, 0.7714], ["I", "2i", 0.1026, 0.8396, 0.4604], ["I", "2i", 0.1505, 0.5084, 0.2573], ["I", "2i", 0.1673, 0.8076, 0.058], ["I", "2i", 0.2445, 0.4425, 0.906], ["I", "2i", 0.3318, 0.4413, 0.5771], ["I", "2i", 0.361, 0.2495, 0.1183], ["I", "2i", 0.4224, 0.1579, 0.777], ["I", "2i", 0.4502, 0.14, 0.4309]], "relaxed_in": "r²SCAN+rVV10", "before_relaxation": {"source": "a calculated one from the Materials Project", "space_group": "P-1", "cell": {"a": 10.357, "b": 10.816, "c": 11.971, "alpha": 106.07, "beta": 104.71, "gamma": 112.83}, "sites": [["Nb", "2i", 0.0164, 0.352, 0.4096], ["Nb", "2i", 0.1021, 0.4755, 0.6736], ["Nb", "2i", 0.2337, 0.6539, 0.5283], ["Nb", "2i", 0.3207, 0.985, 0.9278], ["Nb", "2i", 0.3889, 0.7615, 0.96], ["Nb", "2i", 0.4788, 0.0585, 0.185], ["S", "2i", 0.259, 0.7443, 0.7494], ["I", "2i", 0.0064, 0.9173, 0.7721], ["I", "2i", 0.107, 0.8344, 0.464], ["I", "2i", 0.1432, 0.5043, 0.2609], ["I", "2i", 0.1745, 0.8119, 0.0559], ["I", "2i", 0.243, 0.4482, 0.902], ["I", "2i", 0.3222, 0.4413, 0.5752], ["I", "2i", 0.3691, 0.2487, 0.1172], ["I", "2i", 0.4249, 0.1522, 0.7812], ["I", "2i", 0.4572, 0.1442, 0.4279]]}}, "values": {"formation_energy_eV_per_atom": -0.695, "energy_above_hull_meV_per_atom": 0, "cohesive_energy_eV_per_atom": 4.24, "band_gap_eV": 0.56, "gap_is_direct": false, "least_direct_gap_eV": 0.6, "density_g_per_cm3": 5.7, "volume_Å3_per_atom": 31.53, "magnetic_order": "ferrimagnetic", "kind_of_order_is_decided_in_this_method": true, "net_moment_μB_per_formula_unit": 0.0, "formation_energy_with_spin_orbit_eV_per_atom": -0.682, "band_gap_with_spin_orbit_eV": 0.5, "dimensions_of_bonding": 1, "is_polar": false, "nearest_neighbours_Å": {"Nb–S": 2.44, "Nb–I": 2.83}, "neighbours": {"Nb1 and Nb4": "1 S at 2.56 Å, 5 Nb (4 at 2.78 to 2.85 and 1 at 3.51 to 3.52 Å) and 4 I at 2.85 to 2.98 Å", "Nb2, Nb3, Nb5 and Nb6": "1 S at 2.44 Å, 5 Nb at 2.78 to 3.44 Å and 4 I at 2.83 to 2.90 Å", "S": "6 Nb (4 at 2.44 and 2 at 2.56 Å)", "I1, I5 and I9": "2 Nb at 2.86 to 2.98 Å (73 to 85° apart)", "I2, I3, I4, I6, I7 and I8": "3 Nb at 2.83 to 2.94 Å"}, "lowest_mixture_of_other_formulas": [{"formula": "Nb3I8", "space_group": "R-3m", "share_of_atoms": 0.773, "formation_energy_eV_per_atom": -0.658, "structure_is_from": "the Materials Project"}, {"formula": "Nb14S5", "space_group": "Pnma", "share_of_atoms": 0.217, "formation_energy_eV_per_atom": -0.677, "structure_is_from": "the Materials Project"}, {"formula": "Nb3S4", "space_group": "P6_3/m", "share_of_atoms": 0.009, "formation_energy_eV_per_atom": -1.313, "structure_is_from": "the Materials Project"}], "energy_above_that_mixture_meV_per_atom": -27}, "notes_on_the_results": {"notes": ["Through its 1 S and 4 I, each Nb shares edges with 5 Nb, and corners with 2 Nb (Nb–S–Nb 139 to 142°).", "The strongest bonds, judged by their lengths, form chains, and the shortest contact between those is I–I at 3.83 Å.", "The relaxed crystal is itself among the listed phases, one from the Materials Project, and the Materials Project or the COD lists a sample in its space group.", "Its opposed Nb moments are equal, as in an antiferromagnet, and it counts as ferrimagnetic only because no symmetry relates their sites.", "The band gap runs from the top of the valence bands at the zone-boundary point k = (0.5, 0, −0.5) in the spin of the positive moments to the bottom of the conduction bands at a point near k = (−0.06, 0.2, 0.31) in the other. The least direct gap within one spin lies at the zone-boundary point k = (0.5, 0, −0.5). Here k is in the reciprocal axes of the conventional cell."]}, "run_times": {"relaxation_and_ground_state": ["The learned potential PET-MAD, first guess at the structure, which DFT may not use (32 atoms): 18 s on 4 vCPUs (AMD EPYC).", "Our DFT code, r²SCAN+rVV10 single point, 37 runs: from 11 s (32 atoms, 18 k-points, light settings) to 1.8 min (64 atoms, 9 k-points, spin-polarised, light settings) on 16 vCPUs (AMD EPYC), summing to 25 min.", "Our DFT code, r²SCAN+rVV10 relaxation, 8 runs: from 82 s (32 atoms, 48 k-points, spin-polarised, 2 steps) to 6.4 min (32 atoms, 48 k-points, spin-polarised, 11 steps) on 16 vCPUs (AMD EPYC), summing to 21 min.", "Our DFT code, r²SCAN+rVV10 single point, 20 runs (spin-polarised, light settings): from 95 s (32 atoms, 18 k-points) to 6.2 min (64 atoms, 9 k-points) on 16 vCPUs (AMD EPYC), summing to 70 min.", "Our DFT code, r²SCAN+rVV10 single point with band energies, 3 runs (32 atoms, spin-polarised): from 62 s (18 k-points, bands at 19 k-points) to 2.9 min (48 k-points, bands at 94 k-points) on 16 vCPUs (AMD EPYC), summing to 5.7 min.", "Our DFT code, r²SCAN+rVV10+SOC single point with band energies (32 atoms, 18 k-points, bands at 19 k-points): 3.4 min on 16 vCPUs (AMD EPYC).", "Together these used 33 vCPU-hours."]}}